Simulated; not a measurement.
{"formula": "Ba2Mg3H10", "space_group": "C2/m", "property": "elastic stiffness", "method": {"name": "r²SCAN, from the stresses under strains of about 1% with the atoms relaxed, at 0 K", "program": "dft", "known_error": "In our tests of r²SCAN on semiconductors and insulators without moments, the bulk modulus was typically 6% from the measured one (167 crystals), and the shear modulus 4%, mostly too high (57)."}, "notes": ["The constants are the independent ones, in Voigt's notation, with x along a and y in the plane of a and b.", "The first three moduli are a polycrystal's, as Hill's means of Reuss's and Voigt's bounds, and they give the sound speeds and the Debye temperature. The hydrostatic bulk modulus is a single crystal's, in the limit of zero pressure. The minimum conductivity is Cahill's estimate of what vibrations alone would carry in the same solid fully disordered, at high temperature, and isn't the crystal's.", "An elastically stable crystal can still have unstable vibrations.", "The remaining notes are on the crystal's structure and ground state.", "The gap in r²SCAN is typically 20 to 30% too narrow, by our tests."], "values": {"bulk_modulus_GPa": 41.4, "shear_modulus_GPa": 28.2, "young_modulus_GPa": 68.9, "poisson_ratio": 0.22, "elastically_stable": true, "elastic_constants_GPa": {"C11": 84.4, "C12": 17.1, "C13": 29.0, "C22": 87.8, "C23": 30.1, "C33": 52.9, "C44": 40.8, "C55": 28.4, "C66": 33.2, "C15": -6.3, "C25": 1.2, "C35": 4.9, "C46": 0.6}, "density_g_per_cm3": 3.12, "hydrostatic_bulk_modulus_GPa": 40.8, "bulk_modulus_bounds_GPa": [40.8, 41.9], "shear_modulus_bounds_GPa": [26.0, 30.4], "universal_anisotropy_index": 0.88, "bulk_over_shear_modulus": 1.47, "young_moduli_along_x_y_z_GPa": [65.6, 70.6, 34.5], "linear_compressibilities_along_x_y_z_per_TPa": [6.42, 6.02, 12.0], "longitudinal_sound_speed_km_per_s": 5.03, "transverse_sound_speed_km_per_s": 3.0, "mean_sound_speed_km_per_s": 3.33, "debye_temperature_K": 425, "minimum_lattice_thermal_conductivity_W_per_m_K": 1.1}, "structure": {"cell": {"a": 17.936, "b": 5.835, "c": 7.836, "beta": 111.92}, "sites": [["Ba", "4i", 0.1149, 0, 0.7238], ["Ba", "4i", 0.215, 0, 0.3064], ["Mg", "4g", 0, 0.2457, 0], ["Mg", "4i", 0.3266, 0, 0.988], ["Mg", "4i", 0.4268, 0, 0.5547], ["H", "4e", 0.25, 0.25, 0], ["H", "4h", 0, 0.2811, 0.5], ["H", "4i", 0.0226, 0, 0.1804], ["H", "4i", 0.2671, 0, 0.7265], ["H", "4i", 0.3651, 0, 0.2552], ["H", "4i", 0.4771, 0, 0.8231], ["H", "8j", 0.1097, 0.2405, 0.0177], ["H", "8j", 0.1502, 0.2639, 0.4847]], "relaxed_in": "r²SCAN", "starting_structure": "a calculated one from the Materials Project"}, "ground_state": {"method": "r²SCAN", "program": "dft", "energy_above_hull_meV_per_atom": 0, "magnetic_order": "none"}, "run_times": {"this_property": ["r²SCAN relaxation in a fixed cell for the elastic constants, 6 runs (30 atoms, 48 k-points): from 15 s (3 steps) to 46 s (4 steps) on 16 vCPUs, summing to 2.7 min.", "r²SCAN relaxation in a fixed cell for the elastic constants, 3 runs (30 atoms, 48 k-points): from 22 s to 64 s (both of those: 4 steps) on 4 vCPUs (Intel Xeon), summing to 1.9 min.", "Together these used 50 vCPU-minutes."]}}